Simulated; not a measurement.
{"formula": "K2Pd3US6", "space_group": "Fmmm", "property": "Bader charges", "method": {"name": "r²SCAN, with Bader's analysis of the density", "program": "our DFT code", "known_error": "In our tests on over 100 crystals, our DFT code's and VASP's mean charges of an element differed by 0.01 e in the median, and by about 0.3 e at most, in perchlorates, where our DFT code's match a calculation with all the electrons."}, "notes": ["Sites are numbered by element in the order of the structure's list, and are given only where an element's atoms differ by 0.05 e or more.", "A Bader charge is not an oxidation state: in a salt it's usually smaller, and in an alloy it also counts how the atoms share the space.", "Our own script averages the atoms' charges, and gives any maximum of the density on a bond between two like atoms of a non-metal or metalloid to those atoms.", "The values leave out spin–orbit coupling.", "The remaining notes are on the crystal's structure and ground state.", "A partly filled 5f shell has several states in r²SCAN, and a calculation can end in one that is up to 0.1 eV per atom above the lowest, with another gap and another ranking of the magnetic orders.", "The ground state's moments on uranium are the spins alone, without the orbital moments that spin–orbit coupling brings. The real moments on uranium, and their order, may be quite different, or they may vanish.", "r²SCAN puts the filled 5f levels of uranium too high and the empty ones too low, so the real gap may be much wider than r²SCAN's.", "r²SCAN can choose the wrong magnetic order, or give one to a crystal that really has none."], "caution": "The crystal's structure or ground state is in some doubt; see the notes after the results.", "structure": {"cell": {"a": 9.78, "b": 14.157, "c": 16.828}, "sites": [["K", "8f", 0.25, 0.25, 0.25], ["K", "8h", 0, 0.206, 0], ["Pd", "8g", 0.3242, 0, 0], ["Pd", "16n", 0.1611, 0, 0.1578], ["U", "8i", 0, 0, 0.3318], ["S", "16m", 0, 0.114, 0.1996], ["S", "32p", 0.1919, 0.1143, 0.3989]], "relaxed_in": "r²SCAN", "starting_structure": "a measured one from the Crystallography Open Database"}, "values": {"mean_charges_e": {"K": 0.86, "Pd": 0.28, "U": 2.08, "S": -0.77}, "charges_of_unlike_sites_e": {"K1": 0.84, "K2": 0.89}, "mean_basin_volumes_Å3": {"K": 22.1, "Pd": 19.6, "U": 18.9, "S": 28.0}}, "ground_state": {"method": "r²SCAN", "program": "our DFT code", "energy_above_hull_meV_per_atom": 0, "magnetic_order": "ferromagnetic", "kind_of_order_is_decided_in_this_method": false}, "notes_on_the_results": {"notes": ["The remaining notes are on the crystal's structure and ground state.", "The magnetic order is undecided, since the lowest states are too close to rank with confidence.", "A run with spin–orbit coupling can settle in several states, so it was started both afresh and from the saved density of a run without the coupling. The start from the density gives the values with the coupling, since it ended 273 meV per uranium atom below the fresh start, which had no gap, or one under 0.05 eV. These starts can't rule out a still lower state. Each run that read the density was on our DFT code, and its time includes a repeat of the run that saved it."]}, "run_times": {"this_property": ["Our DFT code, r²SCAN single point with Bader charges (24 atoms, 192 k-points, spin-polarised): 3.1 min on 16 vCPUs (Intel Xeon)."]}}